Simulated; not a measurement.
{"formula": "Ca4MgAu", "space_group": "F-43m", "property": "vacancy", "of": {"defect": "Mg vacancy", "charge": 0}, "method": {"name": "r²SCAN supercell, relaxed in a fixed cell", "program": "dft", "known_error": "In 25 pure metals the vacancy's energy was 0.3 eV from the measured one on average and up to 1.1 eV off; no alloy or metallic compound was checked, and of magnetic compounds only two oxides, whose O vacancies were 0.3 and 0.9 eV too high."}, "notes": ["It is in a supercell of 48 atoms that repeats every 10.3 Å.", "Its cell was run without spin, so no moment was looked for.", "In the compound the chemical potential of Mg is at most its element's, and wherever it is lower, the vacancy costs less by as much.", "The values leave out spin–orbit coupling."], "values": {"formation_energy_with_its_atom_put_in_its_element_eV": 1.02, "the_same_with_no_atom_moved_eV": 1.06, "element_as": "hcp Mg (space group P6_3/mmc)", "change_of_net_moment_muB": null}, "structure": {"cell": {"a": 14.633}, "sites": [["Ca", "16e", 0.0969, 0.0969, 0.0969], ["Ca", "24f", 0.3094, 0, 0], ["Ca", "24g", 0.5556, 0.25, 0.25], ["Mg", "16e", 0.3273, 0.3273, 0.3273], ["Au", "16e", 0.8902, 0.8902, 0.8902]], "relaxed_in": "r²SCAN", "starting_structure": "a calculated one from the Materials Cloud three-dimensional crystals database, as copied in the data set Massive Atomic Diversity"}, "ground_state": {"method": "r²SCAN", "program": "dft", "energy_above_hull_meV_per_atom": 0, "magnetic_order": "none"}, "notes_on_the_results": {"notes": ["Relaxing moves the nearest atoms: 3 Mg by 0.02 Å inwards on average; 9 Ca by 0.04 Å outwards on average.", "A learned potential (PET-OMat) gave DFT its first guess, and found no other low minimum by pushing the atoms around this vacancy."]}, "run_times": {"this_property": ["The learned potential PET-OMat, relaxations of a supercell with a vacancy (47 atoms, 1 defect position): 22 s on 16 vCPUs (Intel Xeon).", "r²SCAN relaxation in a fixed cell, 2 runs (16 k-points, 4 steps): 51 s (48 atoms) and 68 s (47 atoms) on 16 vCPUs (Intel Xeon).", "r²SCAN single point, 3 runs: from 16 s (24 atoms, 32 k-points) to 1.7 min (47 atoms, 16 k-points) on 4 vCPUs, summing to 3.0 min.", "r²SCAN single point (47 atoms, 108 k-points): 2.9 min on 16 vCPUs (Intel Xeon).", "Together these used 96 vCPU-minutes.", "Its runs, timed or not, include those on the perfect crystal, but not any shared ones behind its element's energy."]}}